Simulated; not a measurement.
{"formula": "Fe2V4O13", "space_group": "P2_1/c", "property": "magnetic ground state among collinear orders", "method": {"name": "r²SCAN+U (U = 2.5 eV on Fe and 1 eV on V)", "program": "dft", "known_error": "On oxides and halides with a U in our tests, it told rightly whether a magnet has a net moment or is an antiferromagnet in 158 of 184, missed measured ordered moments by 0.3 μB on average, and gave an order to 10 of 11 that really have none. Its competing phases and elements may have used one too. Put on one zero, their energies agreed within 0.13 meV per atom in nine of ten, but about one magnetic run in fifty ended in another state."}, "notes": ["The moments are spins alone, and a site's is that within a sphere whose radius is about 0.4 of its atom's shortest bond.", "A label such as Fe1 counts that element's sites, in the structure's order.", "In our tests on oxides, the gap in r²SCAN with a U missed measured ones by 0.5 eV on average, and was about as often too wide as too narrow."], "caution": "Some of these results are doubtful; see the notes after them.", "values": {"magnetic_order": "antiferromagnetic", "kind_of_order_is_decided_in_this_method": true, "net_moment_μB_per_formula_unit": 0.0, "site_moments_μB": {"Fe1": [3.99, -3.99], "Fe2": [4.0, -4.0], "V2": [0.05, -0.05], "V3": [0.04, -0.04], "O3": [0.06, -0.06], "O4": [0.06, -0.06], "O5": [0.06, -0.06], "O7": [0.06, -0.06], "O8": [0.07, -0.07], "O9": [0.06, -0.06], "O10": [0.06, -0.06], "O11": [0.07, -0.07]}, "list_of_orders": [{"order": "the ground state's order (spins opposed in all of the Fe1–Fe1 pairs at 3.17 Å, none of the Fe1–Fe2 pairs at 4.82 Å and none at 6.81 Å)", "energy_meV_per_magnetic_atom": -5.1}, {"order": "spins opposed in all of the Fe1–Fe1 pairs at 3.17 Å, none of the Fe1–Fe2 pairs at 4.82 Å and all at 6.81 Å", "energy_meV_per_magnetic_atom": -5.0}, {"order": "spins opposed in all of the Fe1–Fe1 pairs at 3.17 Å, half of the Fe1–Fe2 pairs at 4.82 Å and half at 6.81 Å", "energy_meV_per_magnetic_atom": -4.3}, {"order": "parallel spins", "energy_meV_per_magnetic_atom": 0}]}, "structure": {"cell": {"a": 8.359, "b": 9.421, "c": 14.614, "beta": 102.63}, "sites": [["Fe", "4e", 0.193, 0.0006, 0.0073], ["Fe", "4e", 0.3052, 0.0011, 0.4837], ["V", "4e", 0.0418, 0.7097, 0.0919], ["V", "4e", 0.1405, 0.7405, 0.8239], ["V", "4e", 0.2538, 0.2237, 0.6721], ["V", "4e", 0.4683, 0.2134, 0.9057], ["O", "4e", 0.0084, 0.6178, 0.5464], ["O", "4e", 0.0571, 0.1668, 0.6845], ["O", "4e", 0.1386, 0.6157, 0.0243], ["O", "4e", 0.1414, 0.1371, 0.4116], ["O", "4e", 0.1602, 0.6155, 0.3902], ["O", "4e", 0.1579, 0.7136, 0.2093], ["O", "4e", 0.2326, 0.1156, 0.125], ["O", "4e", 0.28, 0.6196, 0.8702], ["O", "4e", 0.319, 0.1128, 0.6006], ["O", "4e", 0.3469, 0.6399, 0.5763], ["O", "4e", 0.3496, 0.116, 0.9588], ["O", "4e", 0.3872, 0.2245, 0.7834], ["O", "4e", 0.493, 0.1151, 0.4527]], "relaxed_in": "r²SCAN+U (U = 2.5 eV on Fe and 1 eV on V)", "starting_structure": "a measured one from the Crystallography Open Database"}, "ground_state": {"method": "r²SCAN+U", "program": "dft", "energy_above_hull_meV_per_atom": 0}, "notes_on_the_results": {"notes": ["By their coarse meshes of k-points, the list's energies can be several meV off.", "Spins are opposed in all of the Fe2–Fe2 pairs at 3.19 Å and in all of the Fe1–Fe1 pairs at 3.19 Å. The spins form alternating (102) layers, 2.3 to 2.5 Å apart.", "This is the lowest state found from 46 collinear starts. The list's distances and energies, per Fe, are from rougher runs with fewer k-points, on the structure relaxed from parallel spins. With the two compared states relaxed and with the full k-points, this state lies 5.6 meV per Fe below parallel spins. The list leaves out further states, from −4.1 up."]}}